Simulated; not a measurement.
{"formula": "RbTi2Cl8", "space_group": "P-1", "property": "electric field gradients and quadrupole couplings", "method": {"name": "r²SCAN+U+rVV10 (U = 1.4 eV on Ti)", "program": "dft", "known_error": "In our tests on 74 crystals, none a known magnet or with a U, 83 quadrupole couplings lay typically 10% from the measured ones, but small ones can be far off, and in four salts with nearly degenerate d orbitals Fe's Mössbauer splittings were mostly 1.6 to 3 times too large."}, "notes": ["The gradients are for atoms at rest. Vzz is the tensor's principal value of largest size. A coupling is the size of eQVzz/h, for the isotope's tabulated quadrupole moment Q (Stone, IAEA, INDC(NDS)-0833, 2021). A site's number counts its element's sites in the structure's order.", "The gradients are those of the magnetic state, whose order, uneven filling of the orbitals or slight distortion can give a site a gradient or an asymmetry that the structure's symmetry forbids. Where it makes a site's atoms differ, the largest is given. An NQR line leaves out the hyperfine field of that order, which would split it.", "The remaining notes are on the crystal's structure and ground state.", "r²SCAN+U+rVV10 can choose the wrong magnetic order, or give one to a crystal that really has none.", "A U can give moments to a compound with one d electron that really has none, as it does the metal SrVO₃, and VO₂, whose ions really pair.", "With a U, an order of the d orbitals can distort a crystal far more than it really does."], "caution": "Some of these results are doubtful; see the notes after them.", "structure": {"cell": {"a": 6.37, "b": 6.408, "c": 8.863, "alpha": 90.15, "beta": 90.91, "gamma": 119.12}, "sites": [["Rb", "1a", 0, 0, 0], ["Ti", "2i", 0.3361, 0.6698, 0.2602], ["Cl", "2i", 0.0045, 0.6767, 0.3254], ["Cl", "2i", 0.317, 0.3261, 0.3245], ["Cl", "2i", 0.3266, 0.0044, 0.6734], ["Cl", "2i", 0.3355, 0.6713, 0.0062]], "relaxed_in": "r²SCAN+U+rVV10 (U = 1.4 eV on Ti)", "starting_structure": "a calculated one from the Alexandria database"}, "values": {"sites": {"Rb": {"Vzz_1e21_V_per_m2": -1.52, "asymmetry": 0.09, "isotope": "87Rb", "quadrupole_coupling_size_MHz": 4.9, "highest_NQR_line_MHz": 2.45}, "Ti": {"Vzz_1e21_V_per_m2": 3.65, "asymmetry": 0.63, "isotope": "49Ti", "quadrupole_coupling_size_MHz": 21.8, "highest_NQR_line_MHz": 4.48}, "Cl1": {"Vzz_1e21_V_per_m2": 5.71, "asymmetry": 0.4, "Vzz_axis": "towards a neighbouring Ti", "isotope": "35Cl", "quadrupole_coupling_size_MHz": 11.3, "highest_NQR_line_MHz": 5.79}, "Cl2": {"Vzz_1e21_V_per_m2": 5.67, "asymmetry": 0.17, "Vzz_axis": "towards a neighbouring Ti", "isotope": "35Cl", "quadrupole_coupling_size_MHz": 11.2, "highest_NQR_line_MHz": 5.63}, "Cl3": {"Vzz_1e21_V_per_m2": 5.49, "asymmetry": 0.42, "Vzz_axis": "towards a neighbouring Ti", "isotope": "35Cl", "quadrupole_coupling_size_MHz": 10.8, "highest_NQR_line_MHz": 5.57}, "Cl4": {"Vzz_1e21_V_per_m2": 5.8, "asymmetry": 0.15, "Vzz_axis": "along c (towards a neighbouring Ti)", "isotope": "35Cl", "quadrupole_coupling_size_MHz": 11.5, "highest_NQR_line_MHz": 5.75}}}, "ground_state": {"method": "r²SCAN+U+rVV10", "program": "dft", "energy_above_hull_meV_per_atom": 127, "magnetic_order": "ferromagnetic", "kind_of_order_is_decided_in_this_method": false}, "notes_on_the_results": {"notes": ["By Löwdin's projections, Cl1's p orbital along the axis of Vzz holds 1.71 electrons, and the two across it 1.86 each on average; Cl2's p orbital along the axis of Vzz holds 1.71 electrons, and the two across it 1.86 each on average; Cl4's p orbital along the axis of Vzz holds 1.72 electrons, and the two across it 1.87 each on average. These counts move charge from anions to cations, so they compare only between sites with like neighbours, and to about 0.03 electron. In our tests an imbalance of under 0.2 electron followed the gradient poorly.", "At Rb and Ti, a coarser mesh of k-points may change the gradient by up to a quarter, or by 0.04 × 10²¹ V/m² where it is small.", "The remaining notes are on the crystal's structure and ground state.", "The crystal's relaxation moved far from the starting structure.", "The crystal's relaxation began in space group P-3m1 with 11 atoms in the primitive cell, and didn't keep that symmetry.", "The magnetic order is undecided, since the lowest states are too close to rank with confidence.", "The electrons with a U may settle in several states, and this is the lowest that a search found in this cell.", "The ground state's Fermi level lies less than 0.1 eV above a gap of about 2.9 eV, with 1 electron between them for every 11 atoms, and about 0.1 eV below a gap of about 0.8 eV, with 1 hole between them for every 11 atoms.", "The crystal comes out as a metal with its U, which suits insulators: a U favours moments, and an order of charges or orbitals that would open a gap can be missed."]}, "run_times": {"this_property": ["r²SCAN+U+rVV10 single point with electric field gradients, 2 runs (11 atoms, spin-polarised): 1.7 min (320 k-points) and 3.4 min (600 k-points) on 16 vCPUs (Intel Xeon).", "r²SCAN+U+rVV10 single point (11 atoms, 384 k-points, spin-polarised): 3.0 min on 16 vCPUs (Intel Xeon).", "Together these used 2.2 vCPU-hours."]}}